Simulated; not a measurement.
{"formula": "Ce3Al", "space_group": "P6_3/mmc", "property": "plasma frequency and Fermi velocity", "method": {"name": "r²SCAN", "program": "The DFT code and BoltzTraP2 26.3.1", "known_error": "In our tests on 28 metals, its plasma frequencies missed the measured ones by 13% in the median and were mostly too high, most of all in the magnets Fe and FeSn, at 1.7 and 2.6 times the measured."}, "notes": ["BoltzTraP2 interpolated the bands from 419 irreducible k-points. The sums over the Fermi surface are at 300 K, without spin–orbit coupling. The plasma frequency is Drude's, unscreened. All electrons are taken to have one mean free path λ, which isn't calculated. Correlations that make electrons heavier are left out.", "These are the figures of the magnetic order that is given, and can change much with that order.", "Where Ce's 4f states lie at the Fermi level, their correlation can make the real velocity and plasma frequency far lower.", "The remaining notes are on the crystal's structure and ground state.", "A real form can lie above another if it is made at high pressure or temperature. DFT can also misrank two forms, as r²SCAN puts rutile above anatase, and hcp Co above bcc.", "r²SCAN leaves the 4f electron of trivalent Ce at the Fermi level, which can make an insulator a metal. A partly filled 4f shell has several states in r²SCAN, and a calculation can end in one that is up to 0.1 eV per atom above the lowest.", "r²SCAN can give a metal moments that are too large, or that the real one lacks, and can choose the wrong order."], "caution": "The crystal's structure or ground state is in some doubt; see the notes after the results.", "values": {"plasma_frequency_eV": 1.86, "rms_fermi_velocity_1e5_m_per_s": 1.45, "resistivity_times_mean_free_path_1e-16_ohm_m2": 22.7, "lowest_plasma_frequency_eV": 1.2, "highest_plasma_frequency_eV": 2.12, "resistivity_times_mean_free_path_along_best_axis_1e-16_ohm_m2": 18.2, "resistivity_times_mean_free_path_along_worst_axis_1e-16_ohm_m2": 44.1}, "structure": {"cell": {"a": 6.764, "c": 5.336}, "sites": [["Ce", "6h", 0.8164, 0.6328, 0.25], ["Al", "2c", "1/3", "2/3", 0.25]], "relaxed_in": "r²SCAN", "starting_structure": "a measured one from the Crystallography Open Database"}, "ground_state": {"method": "r²SCAN", "program": "dft", "energy_above_hull_meV_per_atom": 17, "magnetic_order": "antiferromagnetic", "kind_of_order_is_decided_in_this_method": false}, "notes_on_the_results": {"notes": ["The plasma frequency is 2.12 eV in the ab plane and 1.20 along c, with a root mean square of 1.86. On their own k-mesh, these sums have 1.68 states per eV and atom at the Fermi level.", "The resistivity times λ is 18.2 × 10⁻¹⁶ Ω m² in the ab plane and 44.1 along c, with a harmonic mean of 22.7.", "The remaining notes are on the crystal's structure and ground state.", "Its volume ends 10% smaller than in the measured structure from which it began, which is beyond the usual error.", "The crystal lies 17 meV per atom above another structure of this formula, one from the Materials Project in space group Pm-3m.", "The magnetic order is undecided, since the lowest states are too close to rank with confidence."]}, "run_times": {"this_property": ["r²SCAN single point with band energies, 7 runs (16 atoms, 320 k-points, spin-polarised): from 55 s (bands at 72 k-points) to 2.3 min (bands at 320 k-points) on 16 vCPUs (AMD EPYC), summing to 11 min.", "BoltzTraP2, band interpolation and Boltzmann transport, 4 runs (16 atoms, 46 bands): from 7 s (72 irreducible k-points) to 14 s (419 irreducible k-points) on 4 vCPUs (AMD EPYC), summing to 37 s.", "Together these used 3.1 vCPU-hours."]}}